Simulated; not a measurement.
{"formula": "BaClF", "space_group": "P4/nmm", "property": "dielectric response", "method": {"name": "r²SCAN perturbation theory, at 0 K", "program": "dft", "known_error": "In our tests against measurements, in r²SCAN, electronic permittivities of main-group and closed-shell compounds were typically 4% too high (65 crystals), and static ones under 20 were 4% off (85, mostly measured at room temperature)."}, "notes": ["The indices and the reflectance, at normal incidence, hold well below the gap and above the vibrations, and the polarisability is by Clausius and Mossotti's relation. A single permittivity is a mean over directions, and the single index and the reflectance follow from the mean electronic permittivity. The principal indices are listed lowest first, and the birefringence is their spread.", "Tensors have x along a and y in the plane of a and b, and a Born tensor is that of the atom at its site's listed position, with a row for each direction of the field.", "The listed frequencies are harmonic, at Γ and transverse, with each degenerate set given once. Stability away from Γ wasn't calculated.", "The remaining notes are on the crystal's structure and ground state.", "The gap of a halide in r²SCAN is typically 25 to 35% too narrow, by our tests."], "structure": {"origin_choice": 2, "cell": {"a": 4.405, "c": 7.24}, "sites": [["Ba", "2c", 0.25, 0.25, 0.2039], ["Cl", "2c", 0.25, 0.25, 0.6495], ["F", "2a", 0.75, 0.25, 0]], "relaxed_in": "r²SCAN", "starting_structure": "a measured one from the Crystallography Open Database"}, "values": {"static_permittivity": 8.3, "electronic_permittivity": 2.81, "ionic_permittivity": 5.49, "refractive_index": 1.68, "principal_refractive_indices": [1.67, 1.682, 1.682], "birefringence": 0.012, "reflectance_below_the_gap": 0.064, "electronic_polarisability_Å3_per_formula_unit": 6.32, "static_permittivity_tensor": [[8.39, 0, 0], [0, 8.39, 0], [0, 0, 8.14]], "electronic_permittivity_tensor": [[2.83, 0, 0], [0, 2.83, 0], [0, 0, 2.79]], "born_charges_e": [{"site": "Ba", "mean": 2.66, "tensor": [[2.67, 0, 0], [0, 2.67, 0], [0, 0, 2.65]]}, {"site": "Cl", "mean": -1.25, "tensor": [[-1.29, 0, 0], [0, -1.29, 0], [0, 0, -1.17]]}, {"site": "F", "mean": -1.41, "tensor": [[-1.38, 0, 0], [0, -1.38, 0], [0, 0, -1.48]]}], "infrared_active_frequencies_cm-1": [122, 132, 206, 284], "permittivity_that_each_adds": [2.33, 1.52, 1.38, 0.26], "other_optical_frequencies_cm-1": [82, 130, 141, 162, 215, 247], "highest_polar_longitudinal_frequency_cm-1": 337}, "measured": ["The measured refractive index is 1.648, for light polarised along c, on a powder (Swanson et al., NBS Monograph 25, Section 10, 1972).", "The measured refractive index is 1.66, for light polarised in the basal plane, on a powder (Swanson et al., NBS Monograph 25, Section 10, 1972).", "An index that is measured with visible or near-infrared light lies above its long-wavelength limit, and the more so the nearer the light is to the gap.", "Measured: refractive index 1.64 (tetragonal, at 589 nm).", "Measured: refractive index 1.64 (tetragonal, single value).", "Measured: refractive index 1.64 (tetragonal, at 589 nm, single index listed)."], "ground_state": {"method": "r²SCAN", "program": "dft", "energy_above_hull_meV_per_atom": 0, "magnetic_order": "none"}, "notes_on_the_results": {"notes": ["Of the 5.49 that the ions add to the mean permittivity, 2.33 comes from the vibration at 122 cm⁻¹ (kinetic energy 81% Cl and 19% Ba), 1.52 from that at 132 cm⁻¹ (73% Cl and 25% Ba) and 1.38 from that at 206 cm⁻¹ (90% F). The polar vibrations' mean frequency, weighted by what each adds and taken over inverse squares, is 140 cm⁻¹.", "The lowest optical vibration's kinetic energy is 91% Ba, and the highest one's 87% F.", "The structure's symmetry forbids piezoelectricity."]}, "run_times": {"this_property": ["r²SCAN DFPT Γ-point phonons, permittivity and Born charges with their ground state (6 atoms, 64 k-points, further k-points of its own for the field's response): 35 s on 4 vCPUs (Intel Xeon)."]}}